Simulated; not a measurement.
{"formula": "K3LiAuO4", "space_group": "C2/c", "property": "Mössbauer parameters", "of": {"nucleus": "197Au"}, "method": {"name": "r²SCAN", "program": "dft", "known_error": "Those of linear gold(I) were 11 to 38% too small, and those of square-planar gold(III) up to 1.9 mm/s off, most of all where the measured one is near zero. These runs use the DFT code's usual PAW data, as the ground state did."}, "notes": ["The hyperfine field rests on the calculated magnetic order, leaves out its orbital and dipolar parts, which can be as large, and isn't given as a value. It has hardly been tested at this nucleus, and may be several times off.", "Spin–orbit coupling is left out, which can move the gradients at and beside Au. In our tests it moved some heavy elements' by next to nothing, and Bi's in Bi₂Se₃ by over half.", "The gradients are those of the magnetic state, whose order, uneven filling of the orbitals or slight distortion can give a site a gradient or an asymmetry that the structure's symmetry forbids.", "The line was fitted to shifts from −1.47 to +2.45 mm/s, so one outside that range may be further off.", "The remaining notes are on the crystal's structure and ground state.", "Without a U, r²SCAN can turn an insulating oxide or halide with moments into a metal.", "r²SCAN can give a metal moments that are too large, or that the real one lacks, and can choose the wrong order."], "structure": {"cell": {"a": 10.827, "b": 9.52, "c": 5.887, "beta": 104.56}, "sites": [["K", "4e", 0, 0.0954, 0.25], ["K", "8f", 0.1527, 0.4089, 0.4792], ["Li", "4e", 0, 0.7719, 0.25], ["Au", "4c", 0.25, 0.25, 0], ["O", "8f", 0.0845, 0.3241, 0.0305], ["O", "8f", 0.1553, 0.1352, 0.73]], "relaxed_in": "r²SCAN", "starting_structure": "a calculated one from the Open Quantum Materials Database"}, "values": {"sites": {"Au": {"isomer_shift_mm_per_s": null, "quadrupole_splitting_mm_per_s": 4.37, "Vzz_1e21_V_per_m2": 41.0, "asymmetry": 0.18, "Vzz_axis": "at 85° to its shortest bond (to O)", "contact_hyperfine_field_T": null}}}, "ground_state": {"method": "r²SCAN", "program": "dft", "energy_above_hull_meV_per_atom": 21, "magnetic_order": "ferromagnetic"}, "notes_on_the_results": {"notes": ["The parameters are for atoms at rest. Velocities are for the γ ray of 77.3 keV. The splitting has the sign of eQVzz, for the ground level's tabulated quadrupole moment Q of +547 mb (Stone, IAEA, INDC(NDS)-0833, 2021).", "At Au the isomer shift comes out as +3.38 mm/s.", "At Au the calculation gives a contact hyperfine field of −24.2 T, counted as positive along the crystal's net spin moment.", "By Löwdin's projections in the DFT code, Au's d orbitals hold 8.90 electrons, and dxy + dx²−y² − (dxz + dyz)/2 − dz² is −0.56, with z along the axis of Vzz. These counts move charge from anions to cations, so they compare only between sites with like neighbours, and to about 0.03 electron. A positive imbalance makes Vzz more positive, but uneven p orbitals, which aren't counted, often outweigh it.", "The isomer shift is against a source in Pt, from the density at the nucleus by a straight line that is fitted to the measured shifts of 12 sites. It misses those by nearly a fifth of their range, so the shift isn't given as a value."]}, "run_times": {"this_property": ["r²SCAN single point with electric field gradients (18 atoms, 726 k-points, spin-polarised): 5.2 min on 16 vCPUs (Intel Xeon).", "r²SCAN single point with electric field gradients on a coarser k-mesh as a check (18 atoms, 324 k-points, spin-polarised): 76 s on 16 vCPUs (Intel Xeon).", "r²SCAN single point (18 atoms, 360 k-points, spin-polarised): 1.9 min on 16 vCPUs (Intel Xeon).", "Together these used 2.2 vCPU-hours."]}}